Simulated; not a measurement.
{"formula": "Y6GeSb2Se3", "space_group": "C2/m", "property": "optical response and colour of a metal", "method": {"name": "r²SCAN+rVV10", "program": "dft", "known_error": "In our tests on 21 metals, its reflectance near 633 nm missed the measured one by 4 percentage points in the median, but by 19 to 28 in copper, TiN and AuAl₂, and in an earlier test by 38 in VN."}, "notes": ["The spectrum is that of independent particles, without local fields or spin–orbit coupling. The free electrons' damping isn't calculated, but taken as 0.1 eV. The transitions between bands are smeared by 0.1 eV, and their lifetimes, which would smooth peaks and dips, are left out.", "A reflectance is a flat surface's at normal incidence, and the colour is that of its mirror reflection in daylight. They and ε are means over polarisations. The film is free-standing and has that mean ε, and the sunlight is AM1.5G. The sphere is far smaller than the wavelength, and a value for a range is a mean over photon energy.", "The lowest plasmon is taken as the first energy at which ε₁ rises through zero with an ε₂ under 2, or under 5 if that zero is sharp. The strongest peak of energy loss can lie far higher."], "structure": {"cell": {"a": 18.229, "b": 4.193, "c": 8.383, "beta": 102.71}, "sites": [["Y", "4i", 0.1603, 0, 0.0737], ["Y", "4i", 0.1632, 0, 0.589], ["Y", "4i", 0.4979, 0, 0.2345], ["Ge", "2a", 0, 0, 0], ["Sb", "4i", 0.3328, 0, 0.6654], ["Se", "2c", 0, 0, 0.5], ["Se", "4i", 0.3315, 0, 0.1655]], "relaxed_in": "r²SCAN+rVV10", "starting_structure": "a calculated one from the Alexandria database"}, "values": {"unscreened_plasma_energy_of_free_electrons_eV": 3.89, "least_unscreened_plasma_energy_over_polarisations_eV": 3.76, "polarisation_of_plasmon_and_onset": "none, as they are those of the mean ε", "lowest_plasmon_eV": 1.13, "interband_onset_eV": null, "width_of_clear_window_above_plasmon_eV": 0.0, "reflectance_percent": {"450 nm": 34, "550 nm": 31, "633 nm": 32, "650 nm": 31}, "permittivity_at_633_nm": {"ε1": 7.2, "ε2": 7.5}, "interband_ε2": {"0.5 eV": 8.5, "0.75 eV": 2.2, "1 eV": 1.1, "1.25 eV": 2.9, "1.5 eV": 4.8, "2 eV": 7.5, "3 eV": 8.9, "5 eV": 8.4}, "colour_CIELAB": {"L*": 63, "a*": 2, "b*": -3, "C*": 4}, "sunlight_absorbed_by_an_opaque_piece_percent": 62, "daylight_through_a_10_nm_film_percent": 47, "width_of_hyperbolic_range_eV": 0.0, "absorption_of_a_small_sphere_in_water_um2_per_um3": {"400 to 700 nm": 13, "700 to 1350 nm": 13}, "mean_interband_ε2_from_800_to_2500_nm": 3.0}, "ground_state": {"method": "r²SCAN+rVV10", "program": "dft", "energy_above_hull_meV_per_atom": 31, "magnetic_order": "none"}, "notes_on_the_results": {"notes": ["The free electrons' plasma energy is 3.89 eV (4.0 along b, 3.9 at 5° from a and 3.8 nearly perpendicular to the ab plane). With the transitions between bands, the lowest plasmon lies at 1.13 eV, where the mean ε₁ rises through zero and ε₂, with the free electrons' part, is 2.5. With such a loss a zero counts only if its width is under a fifth of its energy, and this one's width is 0.15 eV, which depends on the assumed damping.", "Up to 8 eV, the mean ε₂ of the transitions between bands has a local peak of 9.0 at 2.9 eV. It is already over 1 at 0.3 eV, the lowest energy that is looked at, so no onset is given. It is over 1 at the plasmon, so no clear window, in which it would stay under 1, opens there.", "Between 0.5 and 5 eV, a small sphere of it in water absorbs with its most prominent peak at 1.04 eV, where its cross-section for each volume is 39 μm² per μm³ and ε is −3.4 + 2.3i for the polarisation that absorbs most. The sphere's plasmon needs ε₁ near −3.5 and a small ε₂.", "From 5.86 eV to 6.88 eV, ε₁ is negative for one polarisation and positive for another, and that is the widest of several such stretches. But to count as hyperbolic it has to be larger in size than ε₂ in both, and no such range is 0.05 eV wide. Within that stretch it comes nearest at 6.49 eV, where ε is −0.85 + 7.5i along b and 0.79 + 7.1i at 37° from c."]}, "run_times": {"this_property": ["r²SCAN+rVV10 single point with independent-particle optics (12 atoms, 240 k-points, 120-point k-mesh for the optics, 196 bands, k·p interpolation between the k-points): 73 s on 16 vCPUs (AMD EPYC)."]}}